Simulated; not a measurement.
{"property": "binding of a point defect to a dislocation", "host": "GaAs", "host_structure": "zinc-blende", "dislocation": "perfect 60° dislocation", "burgers_vector": "1/2⟨110⟩, 4.01 Å long", "line": "⟨110⟩", "glide_plane": "{111}", "core": "As core", "form": "glide set, with a 5/7 ring and a single period (rings as seen along the line)", "defect": "C in place of Ga", "series": ["Substitutes for Ga, and its vacancy, at the perfect 60° dislocation (As core) in GaAs, by defect", "C in place of Ga at the dislocations of GaAs, by dislocation"], "definition": "The defect's energy in the perfect crystal less that at its best place found at the core, each over the same cell without it, so that a positive value means attraction. The defect is defined by the atoms added and removed, and may take any shape. The main value has the Fermi level at the middle of each method's own gap, and on each side the charge that HSE06 makes stable there, among those found. The cores' own bands keep their filling. The guest has left its site and is bonded to Ga, as when it changes places with a neighbour, both at the core and in the perfect crystal. No start had the guest and that neighbour far apart, which may be lower still.", "cell": "A periodic cell of 576 atoms, 16.0 Å long along the line, has two straight dislocations of opposite sign. Each lies 20 Å from the nearest other, and the cell was strained to cancel its mean stress, except along the line. They were begun undissociated, and the cell is too small for widely split partials. The two cores are chemically unlike, and can carry opposite charges, which shifts each one's electrostatic potential. One dislocation takes the defect.", "method": "Plane-wave PAW DFT in our DFT code, at 0 K, with no vibrations or spin–orbit coupling. Every run has a cutoff of 330 eV (the middle of its fade, and below the program's default for many elements), with our DFT code's larger frozen core for As, and Gaussian smearing of 0.01 eV. r²SCAN relaxed the structures, at its own lattice. The values in HSE06 and a dielectric-dependent r²SCAN hybrid (8.6% exact exchange, which is 1/ε∞ in r²SCAN) are single points on those. Each supercell's energy follows our DFT code's search for lower electronic states, magnetic ones included. The reference is a perfect supercell of 576 atoms with the same length along the line. Forces are under 0.02 eV/Å, at the k-point (¼, ¼, ¼). Charged cells have Kumagai and Oba's correction, with r²SCAN's static permittivity (a mean of 13.7), and the two cells are aligned by the potential at the atoms farthest from the cores. A charge counts only where our own test finds its carriers bound to the defect, and not spread through the cell or along a core. A carrier that only a hybrid's own relaxation would trap is missed.", "search": "At the core the learned potential PET-MAD made 55 relaxations, from unlike sites and from random leaps. At each charge of the main search another learned potential relaxed 35 starts. DFT relaxed 34 structures: the lowest of those and some sites picked for their strain or bonding, and at other charges its own lowest and some with a bond opened, and some in which the guest had changed places with a neighbour, on selected bonds only. The perfect crystal was searched likewise, with 17 in DFT, some from such a change of places.", "known_errors": "This kind of calculation missed its small check against measurements. In Si, r²SCAN binds neutral O 44% and neutral B 90% more strongly than measured, and neutral Au 53% more weakly, though measurements average over sites. A weaker check of sites, mostly against images of nitride alloys, passed with 9 of 10: in eight cases in GaN, AlN and diamond (four from one experiment) r²SCAN puts the solute on the observed side of the core, as its size alone would, and in GaN it picks the dislocation that gathers more Al, but not the one that gathers more Mg. Binding energies in other hosts, and the charge levels, are unchecked. In 15 repeats, a cell with 1.8 times the atoms changed r²SCAN's binding by 0.025 eV (3%) on average, and by up to 0.08 eV (20%) for a charged dopant in GaAs. In 5, a longer line changed it by 0.016 eV (1%) on average. In 29 random cases, two searches from different seeds, one twice as wide and neither with exchanges of atoms, gave main values within 0.05 eV in 25. For a vacancy and an interstitial in SiC they differed by 0.6 and 0.7 eV (19 and 66%). In 6 cases the energy at some charge differed by over 0.1 eV, so the other charges and the levels are less sure. On 67 bindings in 14 semiconductors, r²SCAN in VASP differed by 0.024 eV (2%) on average, and at most by 0.18 eV (43%), for Cu in InP. That leaves out five in which VASP ended in another spin state, and those in which it gave no value. In 58 tests of r²SCAN, PBEsol and RPBE on small cells, these settings gave forces within 0.5% of those at 600 eV with the default cores.", "doubts": ["A charged defect's binding here includes the electrostatic potential of a charged line, which depends on the distance to the other core, and in a real crystal on its screening."], "charge": {"at_the_core": 1, "in_the_perfect_crystal": 1}, "binding_energy_eV": {"r²SCAN": 1.56, "HSE06": 1.64, "dielectric-dependent r²SCAN hybrid": 1.63}, "agreement": "All find attraction. They span 0.08 eV, or 5% of their mean size.", "by_charge": {"+1": {"r²SCAN at the core": "1 As + 3 Ga at 1.95–2.11 Å, 0.0 μB", "r²SCAN in the perfect crystal": "1 As + 3 Ga at 2.01–2.11 Å, 0.0 μB", "binding_eV": {"r²SCAN": 1.56, "HSE06": 1.64}}, "0": {"r²SCAN at the core": "3 Ga + 1 As at 1.99–2.04 Å, 1.0 μB, but not stable while the clean core is neutral, so the core itself may hold these carriers", "r²SCAN in the perfect crystal": "1 As + 3 Ga at 2.06–2.08 Å, 1.0 μB"}, "−1": {"r²SCAN at the core": "3 Ga + 1 As at 1.96–2.04 Å, 0.0 μB, but not stable while the clean core is neutral, so the core itself may hold these carriers", "r²SCAN in the perfect crystal": "3 Ga + 1 As at 2.04–2.06 Å, 0.0 μB"}, "−2": {"r²SCAN at the core": "3 As at 1.91–1.97 Å, 1.0 μB, but not stable while the clean core is neutral, so the core itself may hold these carriers", "r²SCAN in the perfect crystal": "3 Ga + 1 As at 2.02–2.03 Å, 1.0 μB, and metastable, as freeing carriers to a band gains 0.58 eV"}, "−3": {"r²SCAN at the core": "leaves electrons in a band", "r²SCAN in the perfect crystal": "leaves electrons in a band"}}, "charge_levels": {"about": "Transitions between the charges that count, in eV above the perfect crystal's valence edge, so with no shallow, hydrogen-like ones. HSE06 has only the charges that r²SCAN makes stable, or nearly so, in or near its gap, at the core or in the crystal. The core's are given only within the window in which the clean core stays neutral, as judged by the clean array's bands and by opening or forming a bond to trap two carriers, with like trials of one. Here it's narrowed by a deeper trap, which separate runs found by relaxing a guest's charged form without the guest.", "r²SCAN": {"crystal's_gap": 0.96, "in_the_perfect_crystal": {"+1/0": 0.46, "0/−1": 0.79}, "window": [0.16, 0.72], "at_the_core": "none found", "binding_eV_with_the_Fermi_level_at_the_window's_ends": [1.56, 1.3]}, "HSE06": {"crystal's_gap": 1.36, "in_the_perfect_crystal": {"+1/0": 0.75, "0/−1": 1.06}, "window": [0.39, 1.08], "at_the_core": "none found", "binding_eV_with_the_Fermi_level_at_the_window's_ends": [1.64, 1.3]}}, "by_place": {"about": "r²SCAN's binding at each unlike place that it relaxed, with the charge +1 there and in the perfect crystal. It leaves out 2 where the defect didn't hold that charge or the other dislocation changed, which may be lower. In the crystal the guest has changed places with a neighbour, so a place where it has kept its site is omitted, unless that is the best. Where the guest has left its site, x and y are its own, and the volume is that site's.", "columns": ["x from the core's middle (Å)", "y", "the clean site's volume (% over the crystal's)", "nearest atoms", "binding (eV)"], "rows": [[-1.0, -3.6, -6.3, "1 As + 3 Ga at 1.95–2.11 Å", 1.56], [2.2, -3.6, -6.3, "1 As + 3 Ga at 2.00–2.08 Å", 1.26], [-1.1, -3.6, -5.0, "1 As + 3 Ga at 1.94–2.12 Å", 1.24], [0.6, -0.8, -6.3, "2 As + 1 Ga at 1.86–1.98 Å", 0.61], [-1.6, -0.5, -5.0, "2 As + 2 Ga at 2.03–2.10 Å", 0.6]]}, "structures_in_r²SCAN": {"about": "Of the main states. Atoms are given in Å from the guest, with z along the line, and at the core y normal to {111}. The crystal's nearest neighbours are 2.45 Å apart. A Löwdin charge depends on its basis, and suits only a comparison of the two places.", "clean_core": {"period_ang": 4.01, "in_8.02_ang_of_line": {"rings_of_3_4_5_or_7_atoms": {"5": 2, "7": 6}, "atoms_without_their_four_usual_neighbours": {"As bonded to 1 As and 2 Ga": 2, "As bonded to 1 As and 3 Ga": 2}}, "shortest_and_longest_bonds_ang": {"Ga–As": [2.38, 2.63], "As–As": [2.46, 2.46]}, "least_and_greatest_bond_angle_deg": [83, 137]}, "at_the_core": {"ang_from_the_core's_middle": 3.8, "side": "the extra half-plane's (compressed)", "clean_site's_Voronoi_volume_percent_over_the_crystal's": -6.3, "clean_site's_neighbours": {"As": 4}, "electron's_potential_energy_at_the_clean_site_over_the_far_atoms'_eV": 0.38, "nearest_atoms": "1 As + 3 Ga at 1.95–2.11 Å", "ang_off_its_site": 2.29, "host_atoms_that_moved_over_0.3_bonds": 1, "Lowdin_charge_e": -0.72, "moment_added_to_the_cell_muB": 0.0, "charge_correction_eV": 0.06, "shape": "The guest has left its site and is bonded to Ga, as when it changes places with a neighbour. The clean site is the one that it has left.", "atoms": ["C 0.00 0.00 0.00", "As 1.80 0.73 -0.20", "Ga -0.99 0.72 -1.62", "Ga -0.06 -2.03 -0.04", "Ga -0.89 0.73 1.78", "As 1.54 3.17 -0.28", "As -0.57 3.16 -1.53", "As 3.14 0.08 1.75", "As 0.99 -3.10 1.88", "As -3.34 0.17 -1.77", "As -2.32 -2.99 0.06", "As 0.99 -3.11 -2.02", "As 3.12 0.05 -2.25", "As -0.14 -0.02 -3.86", "As -3.26 0.19 2.11", "As -0.51 3.15 2.38", "As -0.14 -0.02 3.98", "Ga 3.27 -2.37 1.74"]}, "in_the_perfect_crystal": {"nearest_atoms": "1 As + 3 Ga at 2.01–2.11 Å", "ang_off_its_site": 2.38, "host_atoms_that_moved_over_0.3_bonds": 1, "Lowdin_charge_e": -0.68, "moment_added_to_the_cell_muB": 0.0, "charge_correction_eV": 0.06, "shape": "The guest has left its site and is bonded to Ga, as when it changes places with a neighbour.", "atoms": ["C 0.00 0.00 0.00", "As 0.00 -2.01 0.00", "Ga 1.98 0.74 0.00", "Ga -0.99 0.74 -1.72", "Ga -0.99 0.74 1.72", "As 1.14 -3.11 1.98", "As -2.28 -3.11 0.00", "As 1.14 -3.11 -1.98", "As -3.39 0.10 1.97", "As -3.39 0.10 -1.97", "As 3.40 0.11 1.95", "As 3.40 0.11 -1.96", "As -0.01 0.11 3.93", "As -0.01 0.11 -3.93", "As -1.12 3.24 1.95", "As -1.12 3.24 -1.95", "As 2.25 3.24 0.00"]}}, "run_times": ["r²SCAN relaxation of the host alone in the dipole's cell, with a search for lower electronic states, in our DFT code (576 atoms): 45 s on one H200.", "a search of a defect's sites and shapes, with the learned potential PET-MAD, 2 runs (576 atoms): 248 to 312 s each on 16 vCPUs (AMD EPYC).", "r²SCAN relaxation of the defect in the dipole's cell, with a search for lower electronic states, in our DFT code, 34 runs (576 atoms): 48 to 258 s each on one H100.", "relaxations with a learned potential, and not DFT, 10 runs (576 atoms): 2 to 10 s each on one shared H100.", "r²SCAN relaxation of the host after the guest has left, in the dipole's cell, with a search for lower electronic states, in our DFT code, 5 runs (576 atoms): 53 to 62 s each on one H100.", "HSE06 single point of the defect in the dipole's cell, with a search for lower electronic states, in our DFT code, 3 runs (576 atoms): 103 to 116 s each on one H100.", "HSE06 single point of the host alone in the dipole's cell, with a search for lower electronic states, in our DFT code (576 atoms): 92 s on one H200.", "r²SCAN relaxation of carriers that the clean core traps, in the dipole's cell, with a search for lower electronic states, in our DFT code (576 atoms): 54 s on one H200.", "r²SCAN relaxation of carriers that the clean core traps, in the dipole's cell, with a search for lower electronic states, in our DFT code, 7 runs (576 atoms): 51 to 119 s each on one H100.", "dielectric-dependent r²SCAN hybrid single point of the defect in the dipole's cell, with a search for lower electronic states, in our DFT code (576 atoms): 130 s on one H100.", "dielectric-dependent r²SCAN hybrid single point of the host alone in the dipole's cell, with a search for lower electronic states, in our DFT code (576 atoms): 111 s on one H200.", "r²SCAN relaxation of the host alone in the perfect supercell, with a search for lower electronic states, in our DFT code (576 atoms): 41 s on one H100.", "r²SCAN relaxation of the defect in the perfect supercell, with a search for lower electronic states, in our DFT code, 7 runs (576 atoms): 44 to 136 s each on one H200.", "r²SCAN relaxation of the defect in the perfect supercell, with a search for lower electronic states, in our DFT code, 10 runs (576 atoms): 45 to 163 s each on one H100.", "HSE06 single point of the defect in the perfect supercell, with a search for lower electronic states, in our DFT code, 3 runs (576 atoms): 92 to 110 s each on one H100.", "HSE06 single point of the host alone in the perfect supercell, with a search for lower electronic states, in our DFT code (576 atoms): 87 s on one H200.", "dielectric-dependent r²SCAN hybrid single point of the defect in the perfect supercell, with a search for lower electronic states, in our DFT code (576 atoms): 124 s on one H100.", "dielectric-dependent r²SCAN hybrid single point of the host alone in the perfect supercell, with a search for lower electronic states, in our DFT code (576 atoms): 114 s on one H200."]}